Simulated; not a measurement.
{"formula": "YSc2ZrO", "space_group": "P4/mmm", "property": "magnetic moments under pressure", "method": {"name": "r²SCAN, from cells of slightly less and more volume with the shape and atoms relaxed, at 0 K", "program": "dft", "known_error": "In our tests of r²SCAN on three strongly magnetic metals, the net moment's fall with pressure was within 12% of the measured one in two of them, but three times too small in YFe₂, and in 29 crystals whose d ln m/d ln V was 1 or more, another meta-GGA found no magnetic order in half, and typically differed by a factor of two in the rest."}, "notes": ["The remaining notes are on the crystal's structure and ground state.", "r²SCAN can give a metal moments that are too large, or that the real one lacks, and can choose the wrong order."], "caution": "The crystal's structure or ground state is in some doubt; see the notes after the results.", "values": {"log_moment_slope_with_log_volume": 3.89, "hydrostatic_bulk_modulus_GPa": 76.9}, "structure": {"cell": {"a": 4.476, "c": 5.003}, "sites": [["Y", "1a", 0, 0, 0], ["Sc", "2e", 0, 0.5, 0.5], ["Zr", "1c", 0.5, 0.5, 0], ["O", "1b", 0, 0, 0.5]], "relaxed_in": "r²SCAN", "starting_structure": "a calculated one from the Alexandria database"}, "ground_state": {"method": "r²SCAN", "program": "dft", "energy_above_hull_meV_per_atom": 123, "magnetic_order": "ferromagnetic"}, "notes_on_the_results": {"notes": ["With 2% less and more volume (steps of 0.02 in ln V), and the shape and atoms relaxed, in the same magnetic order, the pressure changes by +1.58 and −1.49 GPa, which is a bulk modulus of 76.9 GPa. Each 1% of volume changes a by 0.35% and c by 0.29%.", "The integral of the spin density's size, which is 0.42 μB per atom, changes by −7.88% when squeezed and by +7.69% when stretched, so d ln m/d ln V is 3.89. The net moment changes by −0.041 and +0.061 μB per formula unit.", "The remaining notes are on the crystal's structure and ground state.", "In its magnetic order, a distortion shifts atoms by up to 0.07 Å, which is averaged out in the structure that is given."]}, "run_times": {"this_property": ["r²SCAN relaxation in a fixed cell, 8 runs (10 atoms, 432 k-points, spin-polarised): from 22 s (1 step) to 2.0 min (4 steps) on 16 vCPUs (Intel Xeon), summing to 9.5 min."]}}